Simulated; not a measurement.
{"formula": "Cr2Rh8Pt", "space_group": "C2/m", "property": "plasma frequency and Fermi velocity", "method": {"name": "r²SCAN", "program": "The DFT code and BoltzTraP2 26.3.1", "known_error": "In our tests on 28 metals, its plasma frequencies missed the measured ones by 13% in the median and were mostly too high, most of all in the magnets Fe and FeSn, at 1.7 and 2.6 times the measured."}, "notes": ["BoltzTraP2 interpolated the bands from 9158 irreducible k-points. The sums over the Fermi surface are at 300 K, without spin–orbit coupling. The plasma frequency is Drude's, unscreened. All electrons are taken to have one mean free path λ, which isn't calculated. Correlations that make electrons heavier are left out.", "These are the figures of the magnetic order that is given, and can change much with that order.", "The remaining notes are on the crystal's structure and ground state.", "r²SCAN puts the magnetic metals Cr, Fe and Co too low in energy beside many of their compounds, so one that has been made can seem unstable, most of all where that element is among its competing phases.", "r²SCAN can give a metal moments that are too large, or that the real one lacks, and can choose the wrong order."], "structure": {"cell": {"a": 13.678, "b": 3.81, "c": 6.02, "beta": 105.51}, "sites": [["Cr", "4i", 0.2724, 0, 0.3587], ["Rh", "4i", 0.0954, 0, 0.4557], ["Rh", "4i", 0.1824, 0, 0.9077], ["Rh", "4i", 0.359, 0, 0.8087], ["Rh", "4i", 0.4522, 0, 0.2774], ["Pt", "2a", 0, 0, 0]], "relaxed_in": "r²SCAN", "starting_structure": "a calculated one from the Alexandria database"}, "values": {"plasma_frequency_eV": 3.69, "rms_fermi_velocity_1e5_m_per_s": 2.68, "resistivity_times_mean_free_path_1e-16_ohm_m2": 10.6, "lowest_plasma_frequency_eV": 3.42, "highest_plasma_frequency_eV": 4.02, "resistivity_times_mean_free_path_along_best_axis_1e-16_ohm_m2": 8.87, "resistivity_times_mean_free_path_along_worst_axis_1e-16_ohm_m2": 12.3}, "ground_state": {"method": "r²SCAN", "program": "dft", "energy_above_hull_meV_per_atom": 49, "magnetic_order": "antiferromagnetic"}, "notes_on_the_results": {"notes": ["The plasma frequency is 4.02 eV along b, 3.61 at 4° from c and 3.42 at 4° from the normal to the bc plane, with a root mean square of 3.69. On their own k-mesh, these sums have 1.00 states per eV and atom at the Fermi level.", "The resistivity times λ is 8.87 × 10⁻¹⁶ Ω m² along b, 11.4 at 2° from the normal to the ab plane and 12.3 at 2° from a, with a harmonic mean of 10.6."]}, "run_times": {"this_property": ["r²SCAN single point with band energies, 35 runs (11 atoms, 588 k-points, spin-polarised): from 67 s (bands at 482 k-points) to 3.6 min (bands at 425 k-points) on 16 vCPUs, summing to 77 min.", "BoltzTraP2, band interpolation and Boltzmann transport, 4 runs (11 atoms, 20 bands): from 6 s (152 irreducible k-points) to 51 s (2,974 irreducible k-points) on 4 vCPUs (AMD EPYC), summing to 72 s.", "BoltzTraP2, band interpolation and Boltzmann transport (11 atoms, 20 bands, 9,158 irreducible k-points): 3.7 min on 32 vCPUs (AMD EPYC).", "Together these used 22 vCPU-hours."]}}